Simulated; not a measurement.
{"series": "X• + HCl → X–Cl + H (X is the site's own atom), at the dangling bond that H121 leaves in a stack of SiO₂ on Si(110), and in stacks of the same bonding, by the channel's share of Ge", "what_changes": "the channel's share of Ge", "about": "These values are gathered from the members' own records, and the series may have further members that aren't given here. A pair of members is compared in the methods that have both. The methods disagree on it if two put it in opposite orders, each by more than any stated margin, and it's otherwise too close to tell if one is within that margin. Signs are counted likewise. A percentage is null where the mean size is within the margin. Agreement between methods doesn't show that they're right.", "quantities": [{"quantity": "the barrier from the start, in eV", "methods_and_checks": ["Plane-wave PAW DFT, with waves that fade out about a cutoff of 510 eV and end at 561, the one k-point (¼, ¼, ¼) and 0.01 eV of Gaussian smearing. A learned potential proposed each route, and r²SCAN and HSE06 each relaxed its ends and its elastic band, unless a member's note says otherwise. The other hybrids are single points on HSE06's path, and the other functionals on r²SCAN's. Each member has its own lowest route, so the partner atoms can differ, as well as what the series changes. A route has a start and an end. Each is this route's own local minimum, with the reactants or the products side by side, and their lowest form can lie well under it. A site alone was relaxed once from the clean stack's structure, with no search for lower forms. Against 10 measured activation energies of H₂'s reaction with dangling bonds and of the H's loss, with zero-point terms, HSE06 was 0.35 eV off on average (16% of their size). That missed our marks, but beat predicting no change between like cases. The others' mean misses were: HISS 0.36 eV (17%), r²SCAN 0.39 eV (18%). At the Si and Ge of a channel, its barriers counted from H₂ in the gas were on average 0.33 eV too low (21%), and its energies to free an H atom 0.48 eV too high (18%). Some of the measured barriers count from H₂ dissolved in the oxide, which could move that first error by 0.1 eV (6%) either way. Those are all in Si, SiGe, SiC or SiO₂, and no other material's, passivant's or step's energy was checked."], "members": [{"member": "0%: a dangling bond on Si, backed by three Si (a centre of the Pb family), with Si", "note": "In HSE06 and r²SCAN the H that is given off ends bonded to Si112, and not as a free atom.", "HSE06": 0.27, "HISS": 0.31, "LC-ωPBE": 0.37, "r²SCAN": 0.18, "r²SCAN+rVV10": 0.17, "RPBE": 0.21}, {"member": "25%: a dangling bond on Si, backed by three Si (a centre of the Pb family), with Si₀.₇₅Ge₀.₂₅", "note": "In HSE06 and r²SCAN the H that is given off ends bonded to Si112, and not as a free atom.", "HSE06": 0.27, "HISS": 0.31, "LC-ωPBE": 0.38, "r²SCAN": 0.18, "r²SCAN+rVV10": 0.18, "RPBE": 0.21}], "agreement": {"margin": 0.05, "all methods": {"on_each_member's_sign": {"agree": 2, "disagree": 0}, "on_each_pair's_order": {"agree": 0, "disagree": 0, "too_close_to_tell": 1}}, "HISS against HSE06": {"on_each_member's_sign": {"agree": 2, "disagree": 0}, "on_each_pair's_order": {"agree": 0, "disagree": 0, "too_close_to_tell": 1}, "mean_difference": 0.04, "mean_absolute_difference_as_percent_of_the_mean_size": 14.8, "mean_absolute_difference_in_changes_between_members_as_percent_of_their_mean_size": null}, "LC-ωPBE against HSE06": {"on_each_member's_sign": {"agree": 2, "disagree": 0}, "on_each_pair's_order": {"agree": 0, "disagree": 0, "too_close_to_tell": 1}, "mean_difference": 0.105, "mean_absolute_difference_as_percent_of_the_mean_size": 38.9, "mean_absolute_difference_in_changes_between_members_as_percent_of_their_mean_size": null}, "r²SCAN against HSE06": {"on_each_member's_sign": {"agree": 2, "disagree": 0}, "on_each_pair's_order": {"agree": 0, "disagree": 0, "too_close_to_tell": 1}, "mean_difference": -0.09, "mean_absolute_difference_as_percent_of_the_mean_size": 33.3, "mean_absolute_difference_in_changes_between_members_as_percent_of_their_mean_size": null}, "r²SCAN+rVV10 against HSE06": {"on_each_member's_sign": {"agree": 2, "disagree": 0}, "on_each_pair's_order": {"agree": 0, "disagree": 0, "too_close_to_tell": 1}, "mean_difference": -0.095, "mean_absolute_difference_as_percent_of_the_mean_size": 35.2, "mean_absolute_difference_in_changes_between_members_as_percent_of_their_mean_size": null}, "RPBE against HSE06": {"on_each_member's_sign": {"agree": 2, "disagree": 0}, "on_each_pair's_order": {"agree": 0, "disagree": 0, "too_close_to_tell": 1}, "mean_difference": -0.06, "mean_absolute_difference_as_percent_of_the_mean_size": 22.2, "mean_absolute_difference_in_changes_between_members_as_percent_of_their_mean_size": null}}}, {"quantity": "the top's height over the separated reactants, with the site neutral, any molecule in the gas and any carrier at the band edge of the material that each member names, in eV", "methods_and_checks": ["Plane-wave PAW DFT, with waves that fade out about a cutoff of 510 eV and end at 561, the one k-point (¼, ¼, ¼) and 0.01 eV of Gaussian smearing. A learned potential proposed each route, and r²SCAN and HSE06 each relaxed its ends and its elastic band, unless a member's note says otherwise. The other hybrids are single points on HSE06's path, and the other functionals on r²SCAN's. Each member has its own lowest route, so the partner atoms can differ, as well as what the series changes. A route has a start and an end. Each is this route's own local minimum, with the reactants or the products side by side, and their lowest form can lie well under it. A site alone was relaxed once from the clean stack's structure, with no search for lower forms. Against 10 measured activation energies of H₂'s reaction with dangling bonds and of the H's loss, with zero-point terms, HSE06 was 0.35 eV off on average (16% of their size). That missed our marks, but beat predicting no change between like cases. The others' mean misses were: HISS 0.36 eV (17%), r²SCAN 0.39 eV (18%). At the Si and Ge of a channel, its barriers counted from H₂ in the gas were on average 0.33 eV too low (21%), and its energies to free an H atom 0.48 eV too high (18%). Some of the measured barriers count from H₂ dissolved in the oxide, which could move that first error by 0.1 eV (6%) either way. Those are all in Si, SiGe, SiC or SiO₂, and no other material's, passivant's or step's energy was checked."], "members": [{"member": "0%: a dangling bond on Si, backed by three Si (a centre of the Pb family), with Si", "note": "In HSE06 and r²SCAN the H that is given off ends bonded to Si112, and not as a free atom.", "HSE06": 1.38, "HISS": 1.39, "LC-ωPBE": 1.52, "r²SCAN": 1.05, "r²SCAN+rVV10": 0.75, "RPBE": 1.85}, {"member": "25%: a dangling bond on Si, backed by three Si (a centre of the Pb family), with Si₀.₇₅Ge₀.₂₅", "note": "In HSE06 and r²SCAN the H that is given off ends bonded to Si112, and not as a free atom.", "HSE06": 1.38, "HISS": 1.38, "LC-ωPBE": 1.51, "r²SCAN": 1.04, "r²SCAN+rVV10": 0.74, "RPBE": 1.85}], "agreement": {"margin": 0.05, "all methods": {"on_each_member's_sign": {"agree": 2, "disagree": 0}, "on_each_pair's_order": {"agree": 0, "disagree": 0, "too_close_to_tell": 1}}, "HISS against HSE06": {"on_each_member's_sign": {"agree": 2, "disagree": 0}, "on_each_pair's_order": {"agree": 0, "disagree": 0, "too_close_to_tell": 1}, "mean_difference": 0.005, "mean_absolute_difference_as_percent_of_the_mean_size": 0.4, "mean_absolute_difference_in_changes_between_members_as_percent_of_their_mean_size": null}, "LC-ωPBE against HSE06": {"on_each_member's_sign": {"agree": 2, "disagree": 0}, "on_each_pair's_order": {"agree": 0, "disagree": 0, "too_close_to_tell": 1}, "mean_difference": 0.135, "mean_absolute_difference_as_percent_of_the_mean_size": 9.8, "mean_absolute_difference_in_changes_between_members_as_percent_of_their_mean_size": null}, "r²SCAN against HSE06": {"on_each_member's_sign": {"agree": 2, "disagree": 0}, "on_each_pair's_order": {"agree": 0, "disagree": 0, "too_close_to_tell": 1}, "mean_difference": -0.335, "mean_absolute_difference_as_percent_of_the_mean_size": 24.3, "mean_absolute_difference_in_changes_between_members_as_percent_of_their_mean_size": null}, "r²SCAN+rVV10 against HSE06": {"on_each_member's_sign": {"agree": 2, "disagree": 0}, "on_each_pair's_order": {"agree": 0, "disagree": 0, "too_close_to_tell": 1}, "mean_difference": -0.635, "mean_absolute_difference_as_percent_of_the_mean_size": 46.0, "mean_absolute_difference_in_changes_between_members_as_percent_of_their_mean_size": null}, "RPBE against HSE06": {"on_each_member's_sign": {"agree": 2, "disagree": 0}, "on_each_pair's_order": {"agree": 0, "disagree": 0, "too_close_to_tell": 1}, "mean_difference": 0.47, "mean_absolute_difference_as_percent_of_the_mean_size": 34.1, "mean_absolute_difference_in_changes_between_members_as_percent_of_their_mean_size": null}}}, {"quantity": "the reaction energy between the separated reactants and products, in eV", "methods_and_checks": ["Plane-wave PAW DFT, with waves that fade out about a cutoff of 510 eV and end at 561, the one k-point (¼, ¼, ¼) and 0.01 eV of Gaussian smearing. A learned potential proposed each route, and r²SCAN and HSE06 each relaxed its ends and its elastic band, unless a member's note says otherwise. The other hybrids are single points on HSE06's path, and the other functionals on r²SCAN's. Each member has its own lowest route, so the partner atoms can differ, as well as what the series changes. A route has a start and an end. Each is this route's own local minimum, with the reactants or the products side by side, and their lowest form can lie well under it. A site alone was relaxed once from the clean stack's structure, with no search for lower forms. Against 10 measured activation energies of H₂'s reaction with dangling bonds and of the H's loss, with zero-point terms, HSE06 was 0.35 eV off on average (16% of their size). That missed our marks, but beat predicting no change between like cases. The others' mean misses were: HISS 0.36 eV (17%), r²SCAN 0.39 eV (18%). At the Si and Ge of a channel, its barriers counted from H₂ in the gas were on average 0.33 eV too low (21%), and its energies to free an H atom 0.48 eV too high (18%). Some of the measured barriers count from H₂ dissolved in the oxide, which could move that first error by 0.1 eV (6%) either way. Those are all in Si, SiGe, SiC or SiO₂, and no other material's, passivant's or step's energy was checked."], "members": [{"member": "0%: a dangling bond on Si, backed by three Si (a centre of the Pb family), with Si", "note": "In HSE06 and r²SCAN the H that is given off ends bonded to Si112, and not as a free atom.", "HSE06": 0.83, "HISS": 0.71, "LC-ωPBE": 0.69, "r²SCAN": 0.72, "r²SCAN+rVV10": 0.5, "RPBE": 1.32}, {"member": "25%: a dangling bond on Si, backed by three Si (a centre of the Pb family), with Si₀.₇₅Ge₀.₂₅", "note": "In HSE06 and r²SCAN the H that is given off ends bonded to Si112, and not as a free atom.", "HSE06": 0.83, "HISS": 0.71, "LC-ωPBE": 0.68, "r²SCAN": 0.72, "r²SCAN+rVV10": 0.5, "RPBE": 1.33}], "agreement": {"margin": 0.05, "all methods": {"on_each_member's_sign": {"agree": 2, "disagree": 0}, "on_each_pair's_order": {"agree": 0, "disagree": 0, "too_close_to_tell": 1}}, "HISS against HSE06": {"on_each_member's_sign": {"agree": 2, "disagree": 0}, "on_each_pair's_order": {"agree": 0, "disagree": 0, "too_close_to_tell": 1}, "mean_difference": -0.12, "mean_absolute_difference_as_percent_of_the_mean_size": 14.5, "mean_absolute_difference_in_changes_between_members_as_percent_of_their_mean_size": null}, "LC-ωPBE against HSE06": {"on_each_member's_sign": {"agree": 2, "disagree": 0}, "on_each_pair's_order": {"agree": 0, "disagree": 0, "too_close_to_tell": 1}, "mean_difference": -0.145, "mean_absolute_difference_as_percent_of_the_mean_size": 17.5, "mean_absolute_difference_in_changes_between_members_as_percent_of_their_mean_size": null}, "r²SCAN against HSE06": {"on_each_member's_sign": {"agree": 2, "disagree": 0}, "on_each_pair's_order": {"agree": 0, "disagree": 0, "too_close_to_tell": 1}, "mean_difference": -0.11, "mean_absolute_difference_as_percent_of_the_mean_size": 13.3, "mean_absolute_difference_in_changes_between_members_as_percent_of_their_mean_size": null}, "r²SCAN+rVV10 against HSE06": {"on_each_member's_sign": {"agree": 2, "disagree": 0}, "on_each_pair's_order": {"agree": 0, "disagree": 0, "too_close_to_tell": 1}, "mean_difference": -0.33, "mean_absolute_difference_as_percent_of_the_mean_size": 39.8, "mean_absolute_difference_in_changes_between_members_as_percent_of_their_mean_size": null}, "RPBE against HSE06": {"on_each_member's_sign": {"agree": 2, "disagree": 0}, "on_each_pair's_order": {"agree": 0, "disagree": 0, "too_close_to_tell": 1}, "mean_difference": 0.495, "mean_absolute_difference_as_percent_of_the_mean_size": 59.6, "mean_absolute_difference_in_changes_between_members_as_percent_of_their_mean_size": null}}}]}